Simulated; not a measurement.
{"formula": "SrCrF5", "space_group": "C2/c", "property": "lattice thermal conductivity", "of": {"temperature_K": 300}, "method": {"name": "the phonons' Boltzmann equation with three-phonon, four-phonon and isotope scattering but none by spins, and wave-like tunnelling between branches, on forces from r²SCAN+U", "program": "The DFT code, phono3py 4.13 and FourPhonon 1.3, with our own scripts for the force constants", "known_error": "In our tests near 300 K, some in PBEsol, crystals that were too anharmonic for this method or had imaginary modes came out at 0.3 to 4 times the measured value."}, "notes": ["The crystal is taken as perfectly ordered, and any mixing of its elements on one kind of site, as in a solid solution, would usually lower the conductivity, and greatly if their masses differ widely.", "The forces are those of the antiferromagnetic state that was calculated, at 0 K. Heat that the spins carry is left out, and so is their scattering of phonons. That scattering would lower the lattice's part, above all where the spins are disordered. In our test at 300 K, MnF₂, MnO and MnTe, and NiO and Fe₂O₃ with a U, came out at 0.7 to 1.4 times their measured conductivities, but Cr₂O₃ at 3.4 times.", "An element's sites are numbered in the order in which the structure lists them.", "Wavevectors q are in the reciprocal axes of the conventional cell.", "The remaining notes are on the crystal's structure and ground state.", "In our tests on five chlorides and bromides, the gap in r²SCAN with a U was up to 1.5 eV too narrow. We have tested no fluoride, whose gap may be several eV too narrow.", "r²SCAN+U can choose the wrong magnetic order, or give one to a crystal that really has none."], "caution": "Some of these results are doubtful; see the notes after them.", "values": {"conductivity_W_per_m_K": null}, "structure": {"cell": {"a": 9.304, "b": 6.719, "c": 7.722, "beta": 114.6}, "sites": [["Sr", "4e", 0, 0.4531, 0.25], ["Cr", "4a", 0, 0, 0], ["F", "4e", 0, 0.0628, 0.25], ["F", "8f", 0.0124, 0.282, 0.9723], ["F", "8f", 0.2209, 0.0203, 0.613]], "relaxed_in": "r²SCAN+U (U = 1 eV on Cr)", "starting_structure": "a calculated one from the Alexandria database"}, "ground_state": {"method": "r²SCAN+U", "program": "dft", "energy_above_hull_meV_per_atom": 25, "magnetic_order": "antiferromagnetic"}, "notes_on_the_results": {"notes": ["The conductivity isn't settled, since at 300 K the calculated widths of its phonons are on average 11.2% of their frequencies, and we trust this perturbation theory only up to 8%. Without four-phonon scattering, whose calculated rates are unsure once they are so high, the mean width would be 4.2%. The fitted force constants give no imaginary phonon.", "The solution itself came to 1.48 W/(m K), as a mean over directions. That and the figures below may be far off, and count as no values. In our tests, crystals that were too anharmonic mostly came out at 0.4 to 0.9 times their measured conductivities, but CuI at 4 times. The force constants were fitted to the forces in 100 randomly displaced supercells, with Born charges found by perturbation theory with PBEsol+U, on the crystal as relaxed in that, with a U of 2.8 eV on Cr.", "By direction, the solution came to 1.60 W/(m K) along a, 0.99 along b and 1.94 along c, and its principal values are 0.99, 1.53 and 1.94. The lowest lies along b.", "The heat capacity is 2.23 MJ/(m³ K). In displacements as large as classical thermal motion's, the cubic forces are 19% of the harmonic ones. The strongest bonds set that figure, which says little of a loosely held atom. Over all the modes, most of which carry little heat, the phonons' widths are on average 11.2% of their frequencies, and would be 4.2% without four-phonon scattering. Four-phonon collisions make 30% of the scattering of those that carry the heat.", "Half of the heat is carried by phonons below 106 cm⁻¹, and nine tenths below 384, in a spectrum that reaches 681. Half is carried by free paths of over 1.7 nm, in modes that hold 6.5% of the heat capacity. Half is carried by phonons that are faster than 2.7 km/s, and half by those that live longer than 0.67 ps. These medians follow whichever modes still carry the heat, so more scattering can raise them.", "By frequency, in steps of 100 cm⁻¹ from zero, the shares of the heat are 48, 23, 8, 12, 2 and 4%, with 2% above 600. By branch, counted from the lowest at each wavevector, the first 6 carry 17, 7, 5, 3, 7 and 8%, and the other 36 together 52%.", "These are the 8 modes with the largest shares of the heat on this mesh of 630 wavevectors, each with its number of equivalent wavevectors, its frequency, speed and lifetime, and their joint share: branch 1 at q = (0, 1/9, 1/7), ×4, 24 cm⁻¹, 6.4 km/s, 5.0 ps, 3.6%; branch 2 at q = (0, 0, 1/7), ×2, 23 cm⁻¹, 7.3 km/s, 5.5 ps, 3.1%; branch 1 at q = (1/5, 1/9, 0), ×4, 21 cm⁻¹, 3.1 km/s, 10 ps, 1.9%; branch 1 at q = (0, 0, 1/7), ×2, 22 cm⁻¹, 3.4 km/s, 10 ps, 1.3%; branch 1 at q = (1/5, 1/9, −1/7), ×4, 27 cm⁻¹, 3.0 km/s, 7.5 ps, 1.2%; branch 1 at q = (0, 1/9, 0), ×2, 9 cm⁻¹, 1.7 km/s, 43 ps, 1.0%; branch 1 at q = (1/5, 0, −1/7), ×2, 23 cm⁻¹, 3.1 km/s, 8.0 ps, 0.9%; branch 1 at q = (1/5, 1/9, 1/7), ×4, 31 cm⁻¹, 2.7 km/s, 7.9 ps, 0.9%. The modes nearest Γ also stand for the longer waves that the mesh misses, so their shares, and those of the lowest frequencies, depend on the mesh. The four-phonon rates are sampled at random, so the lifetime and share of a mode that is scattered mostly that way can be far off.", "It would be 92% higher without four-phonon scattering, the same with one isotope of each element, and the same by relaxation times, which treat every collision as resisting the flow. The rise without four-phonon scattering is more than those collisions' share suggests, partly since it rests on modes with little other scattering, which are sampled coarsely. Tunnelling between modes gives 29% of it, or 0.44 W/(m K), which is left out of the shares of the heat above. Our own correction for the longest sound waves, which phono3py's mesh samples poorly, gives 4% of the conductivity. In grains of 100 nm, whose walls scatter every phonon, it is 1.42 W/(m K), or 96% as much. That includes 0.44 W/(m K) of tunnelling, which was calculated again with the walls' scattering added to the modes' widths. Of the heat in those grains, tunnelling aside, half is carried below 113 cm⁻¹ and nine tenths below 387, and the lowest three branches carry 25%. With tunnelling, the conductivity within such a grain is 1.52 W/(m K) along a, 0.94 along b and 1.88 along c. Tunnelling isn't calculated again for the mean values without four-phonon scattering and with one isotope of each element, but is held at 0.44 W/(m K).", "By the fitted force constants, the lowest optical mode at Γ is 29 cm⁻¹, with 100% of its kinetic energy on F (53% on F3 and 47% on F2); and the lowest mode of the waves that double the cell, at the zone-boundary point q = (1, 0, 0), is 24 cm⁻¹, moving the atoms mostly along c, with 41% of its kinetic energy on Sr, 37% on F (16% on F2 and 13% on F3) and 22% on Cr. Under 40 cm⁻¹ the fit can be off by tens of cm⁻¹, and can hide a weak instability. A mode can be low because its atoms are heavy, so these shares needn't show which atom is held most loosely.", "At 300 K its phonons are strongly damped. Heat then also shifts their frequencies, which is left out, and can change the value by a third or more.", "A separate calculation of its harmonic spectrum, by frozen waves, found no imaginary mode at its own wavevectors.", "The remaining notes are on the crystal's structure and ground state.", "The crystal lies 25 meV per atom above another structure of this formula, one built by analogy with a form of BaCrF₅, in space group P2_12_12_1.", "In rougher runs, whose k-points may differ, another magnetic order lies only 2.7 meV per Cr above the one that is given, and has a gap in r²SCAN+U that is about 0.4 eV narrower."]}, "run_times": {"this_property": ["Drawing of randomly displaced supercells: 2 s on 4 vCPUs (AMD EPYC).", "r²SCAN+U single point, 102 runs (spin-polarised): from 10 s (42 atoms, 9 k-points) to 36 s (70 atoms, 2×2×2 k-mesh) on 16 vCPUs (AMD EPYC), summing to 34 min.", "r²SCAN+U single point, 2 runs (42 atoms, 4 k-points, spin-polarised): 24 to 25 s each on 4 vCPUs (AMD EPYC).", "PBEsol+U single point (14 atoms, 48 k-points, spin-polarised): 13 s on 4 vCPUs (AMD EPYC).", "PBEsol+U single point (14 atoms, 196 k-points, spin-polarised): 18 s on 16 vCPUs (AMD EPYC).", "PBEsol+U relaxation (14 atoms, 48 k-points, spin-polarised, 5 steps): 14 s on 16 vCPUs (AMD EPYC).", "PBEsol+U single point with band energies, 3 runs (14 atoms, 196 k-points, spin-polarised): from 16 s (bands at 15 k-points) to 27 s (bands at 180 k-points) on 16 vCPUs (AMD EPYC), summing to 67 s.", "PBEsol+U DFPT permittivity and Born charges with their ground state (14 atoms, 75 k-points, further k-points of its own for the field's response, spin-polarised): 39 s on 16 vCPUs (AMD EPYC).", "phono3py and FourPhonon, phonon Boltzmann transport with three-phonon scattering and randomly sampled four-phonon processes, after a fit of force constants to given forces (14 atoms, 630 three-phonon q-points): 12 min on 16 vCPUs (AMD EPYC).", "Together these used 13 vCPU-hours."]}}